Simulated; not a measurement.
{"formula": "Mg2C", "space_group": "Fm-3m", "property": "Seebeck coefficient against doping and temperature", "of": {"carriers": "holes"}, "method": {"name": "Boltzmann equation at a constant relaxation time, on r²SCAN's bands with spin–orbit coupling", "program": "The DFT code and BoltzTraP2 26.3.1"}, "notes": ["BoltzTraP2 interpolated the bands from 330 k-points that symmetry leaves distinct, and misses further points near the edges by about 1 meV.", "Each mass is that of one parabolic band with as many holes and the same conductivity or Seebeck coefficient. Those are of the holes alone, and count the undoped crystal's own among them.", "While one sign of carrier conducts, the coefficient depends on how the relaxation time changes with energy, and not on its length. The second set of values has scattering in proportion to the density of states, which in doped crystals missed measurements by more, nearly always falling short, and sometimes had the wrong sign.", "Doping only moves the Fermi level in the static crystal's bands, which is crude at 10²¹ per cm³. Phonon drag and polarons are left out, and whether the crystal can be so doped or so heated isn't calculated.", "The remaining notes are on the crystal's structure and ground state.", "The gap in r²SCAN is typically 20 to 30% too narrow, by our tests."], "caution": "Some of these results are doubtful; see the notes after them.", "structure": {"cell": {"a": 5.422}, "sites": [["Mg", "8c", 0.25, 0.25, 0.25], ["C", "4a", 0, 0, 0]], "relaxed_in": "r²SCAN", "starting_structure": "a calculated one from the Materials Cloud three-dimensional crystals database, as copied in the data set Massive Atomic Diversity"}, "values": {"net_doping_per_cm3": [1e+18, 1e+19, 1e+20, 1e+21], "seebeck_coefficient_microvolt_per_K": {"300 K": [693, 495, 298, 114], "600 K": [769, 571, 373, 182], "900 K": [572, 616, 421, 228]}, "seebeck_coefficient_with_scattering_by_density_of_states_microvolt_per_K": {"300 K": [669, 471, 275, 96], "600 K": [740, 544, 346, 156], "900 K": [-408, 532, 388, 195]}, "conductivity_over_relaxation_time_1e18_per_ohm_m_s": {"300 K": [0.031, 0.31, 3.1, 29], "600 K": [0.029, 0.29, 2.9, 28], "900 K": [0.034, 0.28, 2.8, 27]}, "undoped_seebeck_coefficient_microvolt_per_K": {"600 K": -490, "900 K": -321}, "undoped_seebeck_coefficient_with_scattering_by_density_of_states_microvolt_per_K": {"600 K": -918, "900 K": -620}, "undoped_conductivity_over_relaxation_time_1e18_per_ohm_m_s": {"600 K": 0.00047, "900 K": 0.029}, "undoped_carriers_of_each_sign_per_cm3": {"600 K": 3700000000000000.0, "900 K": 2.4e+17}, "fermi_level_below_the_valence_band_top_eV": {"300 K": [-0.15, -0.09, -0.03, 0.06], "600 K": [-0.35, -0.23, -0.11, 0.03], "900 K": [-0.56, -0.39, -0.2, -0.01]}, "conductivity_mass_in_electron_masses": {"300 K": [0.91, 0.91, 0.91, 0.96], "600 K": [0.97, 0.97, 0.97, 1.0], "900 K": [1.0, 1.0, 1.0, 1.0]}, "seebeck_mass_in_electron_masses": {"300 K": [4.7, 4.7, 4.6, 4.2], "600 K": [4.2, 4.2, 4.2, 4.1], "900 K": [4.1, 4.1, 4.1, 4.1]}, "highest_power_factor_over_relaxation_time_1e10_W_per_m_K2_s": {"300 K": 41, "600 K": 93, "900 K": 140}, "doping_at_that_power_factor_per_cm3": {"300 K": 5e+20, "600 K": 1e+21, "900 K": 1e+21}, "seebeck_coefficient_at_that_power_factor_microvolt_per_K": {"300 K": 159, "600 K": 182, "900 K": 228}, "gap_of_these_bands_eV": 1.11}, "ground_state": {"method": "r²SCAN", "program": "dft", "energy_above_hull_meV_per_atom": 161, "magnetic_order": "none"}, "notes_on_the_results": {"notes": ["The undoped crystal's own electrons and holes change the coefficient by 10 μV/K or more up to 10¹⁸ per cm³ at 900 K, and the second set's often at heavier doping and lower temperature too. Those values hang on the gap, and on giving electrons and holes the same relaxation time. r²SCAN usually makes a gap too narrow. HSE06 gives these bands a gap of 1.39 eV.", "The bands have a gap of 1.11 eV, against a gap of 1.11 eV without spin–orbit coupling.", "Within 0.3 eV of their top, the valence bands have maxima at Γ (one valley, shared by 3 bands).", "The undoped values hang on the gap, and the coefficient above all on the assumption that electrons and holes have the same relaxation time. At 600 K they hold only for a perfect crystal, since a real one's defects can outnumber so few carriers. At 600 K the coefficient can be tens of μV/K off, since the sums count no state over 18 kT from the Fermi level. At 300 K the gap is too wide for the sums to give them.", "The highest power factor is sought among the dopings of 10¹⁷ to 10²¹ per cm³ that give the coefficient the carriers' own sign, and leave the Fermi level within 0.5 eV of the gap. At 600 and 900 K it is still rising at one of those limits."], "on_the_method": {"known_error": "In our only tests with gaps over 1 eV in r²SCAN, on three oxides and TiCoSb, whose gaps reach 2.2 eV, it fell short of all 14 measured coefficients, typically by a third."}}, "run_times": {"this_property": ["r²SCAN+SOC single point with band energies, 4 runs (3 atoms, 6×6×6 k-mesh): from 3 s (bands at 11 k-points) to 9 s (bands at 173 k-points) on 4 vCPUs (AMD EPYC), summing to 22 s.", "BoltzTraP2, band interpolation and Boltzmann transport (3 atoms, 4 bands, 330 irreducible k-points): 28 s on 4 vCPUs (AMD EPYC).", "BoltzTraP2, band interpolation and search for valleys (3 atoms, 4 bands, 330 irreducible k-points): 32 s on 4 vCPUs (AMD EPYC).", "Together these used 5.5 vCPU-minutes."]}}